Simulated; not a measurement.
{"formula": "Zr3Ga5", "space_group": "Cmcm", "property": "electric field gradients and quadrupole couplings", "method": {"name": "r²SCAN", "program": "dft", "known_error": "In our tests on 74 crystals, 83 quadrupole couplings of various elements lay typically 10% from the measured ones, and within 25% four times in five, though small ones can be far off."}, "notes": ["The gradients are for atoms at rest. Vzz is the tensor's principal value of largest size. A coupling is the size of eQVzz/h, for the isotope's tabulated quadrupole moment Q (Stone, IAEA, INDC(NDS)-0833, 2021). A site's number counts its element's sites in the structure's order."], "caution": "Some of these results are doubtful; see the notes after them.", "structure": {"cell": {"a": 8.86, "b": 7.103, "c": 9.018}, "sites": [["Zr", "4c", 0, 0.1409, 0.25], ["Zr", "8e", 0.2957, 0, 0], ["Ga", "4c", 0, 0.5215, 0.25], ["Ga", "8f", 0, 0.1822, 0.5511], ["Ga", "8g", 0.2078, 0.7887, 0.25]], "relaxed_in": "r²SCAN", "starting_structure": "a calculated one from the Materials Project"}, "values": {"sites": {"Zr1": {"Vzz_1e21_V_per_m2": -1.29, "asymmetry": 0.01, "isotope": "91Zr", "quadrupole_coupling_size_MHz": 5.49, "highest_NQR_line_MHz": 1.65}, "Zr2": {"Vzz_1e21_V_per_m2": 2.4, "asymmetry": 0.77, "isotope": "91Zr", "quadrupole_coupling_size_MHz": 10.2, "highest_NQR_line_MHz": 2.8}, "Ga1": {"Vzz_1e21_V_per_m2": -2.23, "asymmetry": 0.03, "Vzz_axis": "along c", "isotope": "69Ga", "quadrupole_coupling_size_MHz": 9.24, "highest_NQR_line_MHz": 4.62}, "Ga2": {"Vzz_1e21_V_per_m2": 4.89, "asymmetry": 0.53, "Vzz_axis": "towards a neighbouring Ga", "isotope": "69Ga", "quadrupole_coupling_size_MHz": 20.2, "highest_NQR_line_MHz": 10.6}, "Ga3": {"Vzz_1e21_V_per_m2": 3.65, "asymmetry": 0.04, "Vzz_axis": "towards a neighbouring Ga", "isotope": "69Ga", "quadrupole_coupling_size_MHz": 15.1, "highest_NQR_line_MHz": 7.55}}}, "ground_state": {"method": "r²SCAN", "program": "dft", "energy_above_hull_meV_per_atom": 0, "magnetic_order": "none"}, "notes_on_the_results": {"notes": ["By Löwdin's projections, Ga1's p orbital along the axis of Vzz holds 0.80 electrons, and the two across it 0.72 each on average; Ga2's p orbital along the axis of Vzz holds 0.69 electrons, and the two across it 0.82 each on average; Ga3's p orbital along the axis of Vzz holds 0.70 electrons, and the two across it 0.81 each on average. These counts move charge from anions to cations, so they compare only between sites with like neighbours, and to about 0.03 electron. In our tests an imbalance of under 0.2 electron followed the gradient poorly.", "At Zr1 and Zr2, a coarser mesh of k-points may change the gradient by up to a quarter, or by 0.04 × 10²¹ V/m² where it is small."]}, "run_times": {"this_property": ["r²SCAN single point with electric field gradients, 2 runs (16 atoms): 16 s (294 k-points) and 22 s (648 k-points) on 16 vCPUs.", "r²SCAN single point (16 atoms, 294 k-points): 18 s on 16 vCPUs (AMD EPYC).", "Together these used 15 vCPU-minutes."]}}